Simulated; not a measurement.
{"formula": "La8Sn3Te4S", "space_group": "R-3m", "property": "relaxed structure and formation energy", "method": {"name": "r²SCAN+rVV10", "program": "dft"}, "notes": ["A learned potential took the relaxation's first steps, and DFT finished it. No distortion of lower symmetry was looked for, except any that an order of spins or orbitals brings, so the crystal may be unstable against one.", "The values with spin–orbit coupling rest on a further run, with no atom moved. All the others leave it out.", "The hull is built from a list of measured and predicted phases of these elements, in the same method. Most of those were relaxed by a learned potential and then loosely by DFT, which in a few left the potential's cell as it was.", "The states at the Fermi level are averaged over about 0.1 eV.", "A label such as La1 counts that element's sites, in the structure's order.", "The formation energy is relative to double hcp La, grey Sn, trigonal Te and orthorhombic S₈.", "Our list of phases has no other structure of this formula, so none was compared."], "values": {"formation_energy_eV_per_atom": -1.602, "energy_above_hull_meV_per_atom": 28, "cohesive_energy_eV_per_atom": 5.18, "band_gap_eV": 0.0, "states_at_fermi_level_per_eV_per_atom": 0.34, "unenhanced_sommerfeld_coefficient_mJ_per_K2_per_mol_of_atoms": 0.8, "density_g_per_cm3": 6.21, "volume_Å3_per_atom": 33.59, "magnetic_order": "none", "formation_energy_with_spin_orbit_eV_per_atom": -1.602, "band_gap_with_spin_orbit_eV": 0.0, "states_at_fermi_level_with_spin_orbit_per_eV_per_atom": 0.34, "dimensions_of_bonding": 3, "is_polar": false, "nearest_neighbours_Å": {"La–S": 3.12, "La–Sn": 3.18, "La–Te": 3.26}, "neighbours": {"La1": "3 Sn at 3.19 Å and 3 Te at 3.26 Å", "La2": "1 S at 3.12 Å, 2 Sn at 3.18 Å and 3 Te (2 at 3.28 and 1 at 3.33 Å) [LaSTe₃, with angles of 87, 88, 91 and 177°]", "Sn": "6 La (4 at 3.18 and 2 at 3.19 Å) [octahedron, angles 86 to 94°]", "Te1": "6 La at 3.33 Å [TeLa₆ octahedron]", "Te2": "6 La (2 at 3.26 and 4 at 3.28 Å) [TeLa₆ octahedron, angles 86 to 94°]", "S": "6 La at 3.12 Å [SLa₆ octahedron]"}, "lowest_mixture_of_other_formulas": [{"formula": "La3SnTe2", "space_group": "C2/c", "share_of_atoms": 0.75, "formation_energy_eV_per_atom": -1.605, "structure_is_from": "Alexandria"}, {"formula": "LaS", "space_group": "Fm-3m", "share_of_atoms": 0.125, "formation_energy_eV_per_atom": -2.466, "structure_is_from": "the Materials Project"}, {"formula": "LaSn", "space_group": "Cmcm", "share_of_atoms": 0.125, "formation_energy_eV_per_atom": -0.943, "structure_is_from": "the Materials Project"}], "energy_above_that_mixture_meV_per_atom": 28}, "structure": {"cell": {"a": 9.103, "c": 22.468}, "sites": [["La", "6c", 0, 0, 0.2471], ["La", "18h", 0.1694, 0.8306, 0.0888], ["Sn", "9d", 0.5, 0, 0.5], ["Te", "3a", 0, 0, 0], ["Te", "9e", 0.5, 0, 0], ["S", "3b", 0, 0, 0.5]], "relaxed_in": "r²SCAN+rVV10", "before_relaxation": {"source": "a guess, made by putting other elements into a known structure and scaling its cell", "space_group": "R-3m", "cell": {"a": 9.078, "c": 22.756}, "sites": [["La", "6c", 0, 0, 0.2424], ["La", "18h", 0.166, 0.834, 0.092], ["Sn", "9d", 0.5, 0, 0.5], ["Te", "3a", 0, 0, 0], ["Te", "9e", 0.5, 0, 0], ["S", "3b", 0, 0, 0.5]]}}, "notes_on_the_results": {"notes": ["Through its 3 Te, La1 shares edges with 3 La, and corners with 9 La (La–Te–La 88 to 180°). Through its 3 Te and 1 S, La2 shares edges with 5 La, and corners with 10 La (La–S/Te–La 88 to 180°). That count leaves out Sn.", "No lower state came from starting with parallel spins."], "on_the_method": {"known_error": "On compounds with a large volume per atom in our tests, it missed measured formation enthalpies by 0.06 eV per atom and volumes by 1.7% on average. Its competing phases and elements may have used any of our builds. Put on one zero, their energies agreed within 0.13 meV per atom in nine of ten, but about one magnetic run in fifty ended in another state."}}, "run_times": {"relaxation_and_ground_state": ["The learned potential PET-MAD, first guess at the structure, which DFT may not use (16 atoms): 13 s on 4 vCPUs (AMD EPYC).", "r²SCAN+rVV10 single point, 2 runs (16 atoms): 24 s (4×4×4 k-mesh, light settings) and 29 s (16 k-points, spin-polarised) on 4 vCPUs (Intel Xeon).", "r²SCAN+rVV10 single point, 3 runs (16 atoms): from 7 s (4×4×4 k-mesh, spin-polarised, light settings) to 25 s (432 k-points) on 16 vCPUs, summing to 51 s.", "r²SCAN+rVV10 relaxation (16 atoms, 4×4×4 k-mesh, 5 steps): 19 s on 16 vCPUs (Intel Xeon).", "r²SCAN+rVV10 single point with band energies (16 atoms, 108 k-points, bands at 60 k-points): 34 s on 16 vCPUs (Intel Xeon).", "r²SCAN+rVV10 single point with density of states (16 atoms, 50 k-points, 400-point k-mesh for the density of states): 22 s on 16 vCPUs (Intel Xeon).", "r²SCAN+rVV10+SOC single point with density of states (16 atoms, 50 k-points, 400-point k-mesh for the density of states): 75 s on 16 vCPUs (Intel Xeon).", "Together these used 58 vCPU-minutes."]}}